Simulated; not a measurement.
{"formula": "Mg2GeSe4", "space_group": "Pnma", "property": "relaxed structure and ground state", "method": {"name": "B3LYP", "program": "dft", "in_general": "The crystal is relaxed with density functional theory in a plane-wave PAW code, using B3LYP, a hybrid functional that was fitted to molecules, with a fifth of exact exchange, with spin. DFT starts from a learned potential's guess (PET-MAD or PET-OMat) where that lies near the starting structure, and from the starting structure too where the guess goes far. A few collinear magnetic orders are tried wherever a moment survives, and the relaxation keeps the starting symmetry unless such an order lowers it. All this is at 0 K, for perfectly ordered crystals, without zero-point energy, spin–orbit coupling, a Hubbard U or long-range dispersion forces. Here r²SCAN relaxes each crystal first and searches its magnetic orders. B3LYP then relaxes it again on a coarser k-mesh, and its energy is corrected to the usual mesh by the change that r²SCAN shows between the two. In HSE06, where we tested it, that leaves an error of about 2 meV per atom in an insulator, and up to 20 in a metal. Where both functionals give a crystal no moments and a gap of over 0.15 eV, and r²SCAN shows that the coarser mesh displaces its structure, that is corrected in the same way."}, "structure": {"cell": {"a": 13.716, "b": 7.981, "c": 6.418}, "sites": [["Mg", "4a", 0, 0, 0], ["Mg", "4c", 0.2303, 0.25, 0.499], ["Ge", "4c", 0.4112, 0.25, 0.9139], ["Se", "4c", 0.0692, 0.25, 0.7475], ["Se", "4c", 0.4069, 0.25, 0.2815], ["Se", "8d", 0.1671, 0.5174, 0.2473]], "relaxed_in": "B3LYP", "starting_structure": "a calculated one from the Materials Project", "before_relaxation": {"space_group": "Pnma", "cell": {"a": 13.5, "b": 7.854, "c": 6.338}, "sites": [["Mg", "4a", 0, 0, 0], ["Mg", "4c", 0.2308, 0.25, 0.4973], ["Ge", "4c", 0.4114, 0.25, 0.9104], ["Se", "4c", 0.0708, 0.25, 0.7481], ["Se", "4c", 0.4071, 0.25, 0.2784], ["Se", "8d", 0.1681, 0.5156, 0.245]]}}, "values": {"volume_Å3_per_atom": 25.09, "density_g_per_cm3": 4.13, "formation_energy_eV_per_atom": -0.995, "band_gap_eV": 2.75, "least_direct_gap_eV": 2.8, "magnetic_order": "none"}, "notes_on_the_results": {"notes": ["Relaxed Mg₂GeSe₄: space group Pnma, 28 atoms in the primitive cell, 25.09 Å³ per atom, 4.13 g/cm³", "Neighbours: Mg1 has 6 Se (2 at 2.74, 2 at 2.75 and 2 at 2.79 Å) [MgSe₆ octahedron, angles 83 to 97°]. Mg2 has 6 Se at 2.72 to 2.82 Å [MgSe₆ octahedron, angles 81 to 99°]. Ge has 4 Se (1 at 2.36 and 3 at 2.40 Å) [GeSe₄ tetrahedron, angles 102 to 117°]. Se1 has 1 Ge at 2.40 Å and 3 Mg (1 at 2.72 and 2 at 2.74 Å). Se2 has 1 Ge at 2.36 Å and 3 Mg (2 at 2.75 and 1 at 2.80 Å). Se3 has 1 Ge at 2.40 Å and 3 Mg (1 at 2.79, 1 at 2.81 and 1 at 2.82 Å). The shortest Mg–Ge distance is 3.54 Å and Mg–Mg 3.99 Å.", "Formation energy: −0.995 eV per atom, from hcp Mg (space group P6_3/mmc), Ge (space group Fd-3m) and trigonal Se (space group P3_121).", "Magnetism: no moments.", "r²SCAN had relaxed the crystal to 24.02 Å³ per atom.", "Band gap (B3LYP): 2.75 eV, indirect, from Γ to a point near k = (0, 0, 0.33). The least direct gap is 2.80 eV, at Γ. On this structure r²SCAN's gap is 1.82 eV, and its least direct gap is 1.98 eV. Here k is in the reciprocal axes of the conventional cell."]}, "run_times": {"this_calculation": ["The learned potential PET-MAD, first guess at the structure, which DFT may not use (28 atoms): 11 s on 4 vCPUs (Intel Xeon).", "r²SCAN single point, 2 runs (28 atoms): 12 s (8 k-points) and 48 s (18 k-points, spin-polarised) on 4 vCPUs (AMD EPYC).", "r²SCAN single point, 2 runs (28 atoms): 17 s (72 k-points) and 20 s (60 k-points) on 16 vCPUs.", "r²SCAN relaxation (28 atoms, 18 k-points, 4 steps): 14 s on 16 vCPUs (Intel Xeon).", "B3LYP relaxation (28 atoms, 8 k-points, 6 steps): 91 s on 16 vCPUs (AMD EPYC).", "r²SCAN single point with band energies, 2 runs (28 atoms, 18 k-points): 15 s (bands at 17 k-points) and 27 s (bands at 36 k-points) on 16 vCPUs.", "B3LYP single point with band energies (28 atoms, 18 k-points, bands at 1 k-point): 59 s on 32 vCPUs (Intel Xeon).", "Together these used 85 vCPU-minutes."]}}